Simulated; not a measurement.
{"layers_of": "NH2", "formula": "H2N", "series": "Only the coverage changes.", "face": "W(110)", "about": "Part of a network of reactions for the thermal atomic layer deposition of W on itself. The slab was cut from the crystal at rev-vdW-DF2's lattice (a = 3.172 Å), and is 6.7 Å thick, with its lowest 50% of atoms held. In rev-vdW-DF2's tests of this slab with Cl, CO and an adatom, a finer k-mesh than the energies' moved an energy of adsorption by up to 0.04 eV (2.1%), a wider cell (where the site was the same) by 0.010 eV (0.5%), and more held layers by 0.02 eV (0.8%), where the percentages are of those energies' mean size.", "method": "Plane-wave PAW DFT in our DFT code. rev-vdW-DF2 made the structures and vibrations, from starts that learned potentials proposed, and r²SCAN+rVV10, optB88-vdW and RPBE are single points on those structures. optB88-vdW is close kin to rev-vdW-DF2, so their agreement shows little. RPBE has no dispersion, so it binds large fragments too weakly, to the slab and to each other. A star marks what is adsorbed. Energies are electronic, with no zero-point energy unless they say so. PET-MAD ran with D3 dispersion. The slab is W64, with its lowest 32 atoms held, in a cell of 1.14 nm² by 22.5 Å, with a dipole correction. Its k-mesh is 3×3 for structures and 3×3 for energies, which are extrapolated from a Gaussian smearing of 0.2 eV. Each energy had a search for lower electronic states. rev-vdW-DF2's also tested for a magnet, and the other methods have spin only where it found one. Each layer is the lowest that was found with every copy whole and touching the slab, and with no atom of the slab over about 1.8 Å from its site. It has to repeat with the cell, so an order that doesn't fit is missed. Copies may not come within bonding distance, of about 1.25 single bonds, except by metal, Si or B atoms, or as bare P. Nothing here tests a layer against breaking up, or against a compound of the film.", "known_errors": ["Against 9 binding energies of H, O and small molecules on Ru, Rh and Ir, derived from measurements, the mean absolute error was 0.33 eV (29% of the mean size) in rev-vdW-DF2, 0.49 (43%) in r²SCAN+rVV10, 0.33 (29%) in optB88-vdW and 0.29 (25%) in RPBE. In rev-vdW-DF2, all of them were too strong. RPBE's error is mostly that of NH₃ and two alkanes, which it binds too weakly or not at all. In rev-vdW-DF2, 7 differences between them of over 0.2 eV (0.61 on average) were 25% off, and 100% had the right sign. So rev-vdW-DF2 missed our pass mark (0.2 eV and 25%, with differences under 50% off and 85% right in sign). Trends between faces are barely tested. No measured case had a halogen, a precursor or a large ligand, or was on Mo or a compound.", "Against the 7 densest layers seen in vacuum on Ru and Rh, the mean absolute error was 0.10 of a layer (17% of the mean size) in rev-vdW-DF2, 0.14 (23%) in r²SCAN+rVV10, 0.10 (17%) in optB88-vdW and 0.08 (14%) in RPBE. Ours end where one more molecule binds by under 30 kT, partly at assumed temperatures, and Cl's and Br's were 56% and 31% too dense in rev-vdW-DF2, though slow sticking may limit the measured ones. Against 2 measured falls of binding with coverage on Ru, the mean absolute error was 0.18 eV (41% of the mean size) in rev-vdW-DF2, 0.15 (34%) in r²SCAN+rVV10, 0.18 (40%) in optB88-vdW and 0.07 (16%) in RPBE. So rev-vdW-DF2 met our pass mark (20% in the layers, and 0.2 eV and 50% in the falls). No measured case was of a large ligand, or on Mo or a compound.", "For 42 random fragments and faces, a search twice as long from another seed differed by 0.010 eV a copy on average over 216 counts (4% of their mean change with coverage), and 0.24 at worst, where no atom of the slab had moved by over 0.8 Å. Where one had, it was 0.037 eV a copy on average over 69 counts (11% of their mean change with coverage), and 0.23 at worst.", "In 54 random cases with no spin in the narrower cells, VASP's r²SCAN+rVV10 gave the changes in a copy's mean energy with coverage within 0.011 eV of this program's on average (2.4% of their mean size), and 0.05 eV at worst."], "search": "At each count the learned potential PET-MAD began 64 to 96 relaxations, of ordered and random arrangements and of changes to the lowest. Another learned potential also ranked the lowest, with short anneals. DFT relaxed up to 4 of each count, and a lower one may exist.", "reaction": "NH3(g) → NH2* + 0.5 H2(g)", "how_to_read": "A further copy's energy is the mean for those added since the row before. Structures have z from the clean slab's highest atom. Distances between copies leave out H. Only the last listed copy vibrates, with everything else still, and it needn't be a typical one.", "clean_face_in_rev-vdW-DF2": {"sides_Å": [[10.99, 0.0], [-3.66, 10.36]], "repeats_of_its_smallest_cell": 16, "work_function_eV": 5.02, "highest_atoms_Å": "W 0.00 0.00 -2.17; W -0.92 2.59 -2.17; W -1.83 5.18 -2.17; W -2.75 7.77 -2.17; W 2.75 0.00 -2.17; W 1.83 2.59 -2.17; W 0.92 5.18 -2.17; W 0.00 7.77 -2.17; W 5.49 0.00 -2.17; W 4.58 2.59 -2.17; W 3.66 5.18 -2.17; W 2.75 7.77 -2.17; W 8.24 0.00 -2.17; W 7.32 2.59 -2.17; W 6.41 5.18 -2.17; W 5.49 7.77 -2.17; W 0.92 1.30 0.00; W 0.00 3.88 0.00; W -0.92 6.47 0.00; W -1.83 9.06 0.00; W 3.66 1.30 0.00; W 2.75 3.88 0.00; W 1.83 6.47 0.00; W 0.92 9.06 0.00; W 6.41 1.29 0.00; W 5.49 3.89 0.00; W 4.58 6.47 0.00; W 3.66 9.06 0.00; W 9.16 1.29 0.00; W 8.24 3.88 0.00; W 7.32 6.47 0.00; W 6.41 9.06 0.00"}, "layers": [{"copies": 1, "per_nm²": 0.9, "each_further_copy_eV": {"rev-vdW-DF2": -1.36, "r²SCAN+rVV10": -1.45, "optB88-vdW": -1.36, "RPBE": -0.85, "range": "0.60 eV, 48% of their mean size (0.09 eV without RPBE)", "signs": "agree"}, "in_rev-vdW-DF2": {"copies_by_their_bonds": {"N to 2 W": 1}, "bonds_to_the_slab_Å": {"N–W": "2.17"}, "mean_bader_charge_e": -0.51, "work_function_eV": 4.66, "largest_move_of_a_slab_atom_Å": 0.09, "the_last_copy's_wavenumbers_cm-1": "169 302 490 656 692 733 1502 3324 3404", "structure_Å": "N 5.95 6.47 1.77; H 5.88 7.30 2.37; H 6.02 5.65 2.37"}}, {"copies": 4, "per_nm²": 3.5, "each_further_copy_eV": {"rev-vdW-DF2": -1.36, "r²SCAN+rVV10": -1.46, "optB88-vdW": -1.36, "RPBE": -0.8, "range": "0.66 eV, 53% of their mean size (0.10 eV without RPBE)", "signs": "agree"}, "mean_of_all_copies_eV": {"rev-vdW-DF2": -1.36, "r²SCAN+rVV10": -1.46, "optB88-vdW": -1.36, "RPBE": -0.81}, "in_rev-vdW-DF2": {"copies_by_their_bonds": {"N to 2 W": 4}, "bonds_to_the_slab_Å": {"N–W": "2.18"}, "to_the_nearest_other_copy_Å": "3.17", "mean_bader_charge_e": -0.54, "work_function_eV": 3.84, "largest_move_of_a_slab_atom_Å": 0.11, "the_last_copy's_wavenumbers_cm-1": "223 311 479 656 740 748 1483 3309 3392", "structure_Å": "N 3.20 6.47 1.75; H 3.14 7.30 2.35; H 3.27 5.64 2.34; N 10.53 1.29 1.75; H 10.46 2.12 2.35; H 10.59 0.46 2.34; N 1.37 3.88 1.75; H 1.30 4.71 2.35; H 1.44 3.05 2.34; N 5.04 9.06 1.75; H 4.97 9.89 2.35; H 5.10 8.23 2.34"}}, {"copies": 6, "per_nm²": 5.3, "each_further_copy_eV": {"rev-vdW-DF2": -1.3, "r²SCAN+rVV10": -1.35, "optB88-vdW": -1.31, "RPBE": -0.74, "range": "0.61 eV, 52% of their mean size (0.05 eV without RPBE)", "signs": "agree"}, "mean_of_all_copies_eV": {"rev-vdW-DF2": -1.34, "r²SCAN+rVV10": -1.42, "optB88-vdW": -1.34, "RPBE": -0.79}, "in_rev-vdW-DF2": {"copies_by_their_bonds": {"N to 2 W": 6}, "bonds_to_the_slab_Å": {"N–W": "2.18 to 2.19"}, "to_the_nearest_other_copy_Å": "3.17 to 3.20", "mean_bader_charge_e": -0.55, "work_function_eV": 3.33, "largest_move_of_a_slab_atom_Å": 0.13, "the_last_copy's_wavenumbers_cm-1": "223 312 477 650 732 748 1477 3307 3390", "structure_Å": "N 3.21 6.47 1.75; H 3.15 7.31 2.34; H 3.26 5.64 2.34; N 10.53 1.30 1.74; H 10.47 2.13 2.34; H 10.59 0.46 2.34; N 7.76 5.18 1.75; H 8.57 5.39 2.34; H 6.97 4.92 2.35; N 1.37 3.89 1.75; H 1.31 4.73 2.34; H 1.43 3.06 2.34; N -1.35 7.77 1.75; H -2.16 7.56 2.34; H -0.56 8.03 2.35; N 5.04 9.06 1.75; H 4.98 9.89 2.34; H 5.10 8.22 2.34"}}, {"copies": 8, "per_nm²": 7.0, "each_further_copy_eV": {"rev-vdW-DF2": -1.32, "r²SCAN+rVV10": -1.39, "optB88-vdW": -1.33, "RPBE": -0.73, "range": "0.66 eV, 55% of their mean size (0.07 eV without RPBE)", "signs": "agree"}, "mean_of_all_copies_eV": {"rev-vdW-DF2": -1.33, "r²SCAN+rVV10": -1.42, "optB88-vdW": -1.34, "RPBE": -0.77}, "in_rev-vdW-DF2": {"copies_by_their_bonds": {"N to 2 W": 8}, "bonds_to_the_slab_Å": {"N–W": "2.18 to 2.19"}, "to_the_nearest_other_copy_Å": "3.17", "mean_bader_charge_e": -0.56, "work_function_eV": 2.92, "largest_move_of_a_slab_atom_Å": 0.12, "the_last_copy's_wavenumbers_cm-1": "225 312 476 650 725 752 1472 3304 3387", "structure_Å": "N 3.20 6.47 1.74; H 3.15 7.30 2.33; H 3.26 5.63 2.33; N 10.53 1.29 1.74; H 10.48 2.12 2.33; H 10.58 0.45 2.33; N 0.46 10.36 1.74; H -0.34 10.13 2.33; H 1.27 10.59 2.33; N 7.79 5.18 1.74; H 8.59 5.41 2.33; H 6.98 4.95 2.33; N 1.37 3.88 1.74; H 1.32 4.71 2.33; H 1.43 3.04 2.33; N 5.96 2.59 1.74; H 6.76 2.82 2.33; H 5.15 2.36 2.33; N -1.37 7.77 1.74; H -2.17 7.54 2.33; H -0.56 8.00 2.33; N 5.04 9.06 1.74; H 4.99 9.89 2.33; H 5.09 8.22 2.33"}}, {"copies": 9, "per_nm²": 7.9, "each_further_copy_eV": {"rev-vdW-DF2": -0.27, "r²SCAN+rVV10": -0.37, "optB88-vdW": -0.29, "RPBE": 0.3, "range": "0.67 eV, 218% of their mean size (0.10 eV without RPBE)", "signs": "differ, but only by RPBE's"}, "mean_of_all_copies_eV": {"rev-vdW-DF2": -1.22, "r²SCAN+rVV10": -1.3, "optB88-vdW": -1.22, "RPBE": -0.65}, "in_rev-vdW-DF2": {"copies_by_their_bonds": {"N to 2 W": 9}, "bonds_to_the_slab_Å": {"N–W": "2.14 to 2.29"}, "to_the_nearest_other_copy_Å": "3.04 to 3.20", "mean_bader_charge_e": -0.56, "work_function_eV": 2.74, "largest_move_of_a_slab_atom_Å": 0.17, "the_last_copy's_wavenumbers_cm-1": "206 279 478 647 682 723 1500 3302 3388", "structure_Å": "N 3.21 6.43 1.74; H 3.27 5.57 2.29; H 3.28 7.22 2.38; N 5.91 2.59 1.75; H 6.72 2.79 2.34; H 5.10 2.37 2.34; N -1.33 7.77 1.75; H -2.15 7.56 2.34; H -0.53 7.99 2.34; N 2.46 1.09 1.81; H 2.50 0.20 2.32; H 2.46 1.84 2.51; N 1.37 3.93 1.74; H 1.30 4.79 2.29; H 1.29 3.14 2.38; N 10.42 1.31 1.78; H 10.38 2.15 2.37; H 10.50 0.48 2.37; N 7.78 5.18 1.74; H 6.98 4.95 2.33; H 8.59 5.41 2.33; N 5.15 9.05 1.78; H 5.06 9.87 2.38; H 5.18 8.21 2.37; N 2.12 9.27 1.81; H 2.08 10.16 2.32; H 2.12 8.52 2.51"}}, {"copies": 10, "per_nm²": 8.8, "each_further_copy_eV": {"rev-vdW-DF2": -0.29, "r²SCAN+rVV10": -0.36, "optB88-vdW": -0.26, "RPBE": 0.54, "range": "0.90 eV, 248% of their mean size (0.10 eV without RPBE)", "signs": "differ, but only by RPBE's"}, "mean_of_all_copies_eV": {"rev-vdW-DF2": -1.12, "r²SCAN+rVV10": -1.2, "optB88-vdW": -1.13, "RPBE": -0.53}, "in_rev-vdW-DF2": {"copies_by_their_bonds": {"N to 2 W": 10}, "bonds_to_the_slab_Å": {"N–W": "2.15 to 2.24"}, "to_the_nearest_other_copy_Å": "2.90 to 2.91", "mean_bader_charge_e": -0.56, "work_function_eV": 2.68, "largest_move_of_a_slab_atom_Å": 0.15, "the_last_copy's_wavenumbers_cm-1": "272 311 458 653 738 781 1488 3295 3364", "structure_Å": "N 4.99 1.44 1.71; H 4.89 2.33 2.21; H 4.90 0.68 2.40; N 8.66 6.62 1.71; H 8.55 7.51 2.21; H 8.56 5.86 2.40; N 2.29 9.06 1.82; H 2.38 9.88 2.44; H 2.20 8.25 2.44; N -1.37 3.88 1.82; H -1.29 4.70 2.44; H -1.46 3.07 2.44; N 1.53 3.85 1.75; H 1.43 4.67 2.36; H 1.59 3.00 2.32; N 5.20 9.03 1.75; H 5.09 9.84 2.36; H 5.26 8.18 2.33; N -0.62 9.10 1.75; H -0.68 9.95 2.32; H -0.51 8.29 2.36; N 6.71 3.92 1.75; H 6.64 4.77 2.33; H 6.81 3.10 2.36; N 3.25 6.33 1.71; H 3.35 5.44 2.21; H 3.34 7.08 2.40; N 10.57 1.15 1.71; H 10.68 0.26 2.21; H 10.67 1.90 2.40"}}, {"copies": 12, "per_nm²": 10.5, "each_further_copy_eV": {"rev-vdW-DF2": -0.35, "r²SCAN+rVV10": -0.46, "optB88-vdW": -0.34, "RPBE": 0.38, "range": "0.84 eV, 220% of their mean size (0.12 eV without RPBE)", "signs": "differ, but only by RPBE's"}, "mean_of_all_copies_eV": {"rev-vdW-DF2": -0.99, "r²SCAN+rVV10": -1.08, "optB88-vdW": -1.0, "RPBE": -0.38}, "in_rev-vdW-DF2": {"copies_by_their_bonds": {"N to 2 W": 12}, "bonds_to_the_slab_Å": {"N–W": "2.13 to 2.29"}, "to_the_nearest_other_copy_Å": "2.83 to 2.99", "mean_bader_charge_e": -0.56, "work_function_eV": 2.48, "largest_move_of_a_slab_atom_Å": 0.14, "the_last_copy's_wavenumbers_cm-1": "272 398 486 668 775 794 1494 3249 3328", "structure_Å": "N 1.27 3.76 1.73; H 1.40 2.86 2.20; H 1.44 4.49 2.42; N -0.49 9.21 1.79; H -0.57 8.48 2.51; H -0.62 10.11 2.27; N 2.48 8.91 1.74; H 2.58 8.01 2.22; H 2.50 9.65 2.44; N 4.10 4.06 1.79; H 4.00 3.34 2.52; H 3.97 4.96 2.26; N 7.63 9.02 1.73; H 7.60 8.18 2.31; H 7.78 9.81 2.37; N -0.35 1.42 1.73; H -0.52 0.69 2.42; H -0.49 2.32 2.20; N 5.76 6.63 1.74; H 5.74 5.88 2.44; H 5.66 7.53 2.22; N 4.88 1.26 1.73; H 4.99 2.04 2.38; H 4.87 0.41 2.31; N 7.80 1.12 1.79; H 7.93 0.22 2.26; H 7.91 1.84 2.52; N 7.02 3.92 1.74; H 6.92 3.14 2.38; H 7.03 4.77 2.32; N 0.61 6.52 1.73; H 0.46 5.73 2.37; H 0.64 7.36 2.31; N 8.73 6.32 1.79; H 8.81 7.06 2.51; H 8.86 5.43 2.27"}}, {"copies": 14, "per_nm²": 12.3, "each_further_copy_eV": {"rev-vdW-DF2": 0.19, "r²SCAN+rVV10": 0.09, "optB88-vdW": 0.23, "RPBE": 1.03, "range": "0.94 eV, 244% of their mean size (0.14 eV without RPBE)", "signs": "agree"}, "mean_of_all_copies_eV": {"rev-vdW-DF2": -0.82, "r²SCAN+rVV10": -0.91, "optB88-vdW": -0.82, "RPBE": -0.18}, "in_rev-vdW-DF2": {"copies_by_their_bonds": {"N to 2 W": 14}, "bonds_to_the_slab_Å": {"N–W": "2.13 to 2.23"}, "to_the_nearest_other_copy_Å": "2.70 to 2.87", "mean_bader_charge_e": -0.56, "work_function_eV": 2.26, "largest_move_of_a_slab_atom_Å": 0.12, "the_last_copy's_wavenumbers_cm-1": "311 473 508 650 837 871 1492 3316 3350", "structure_Å": "N 1.40 3.69 1.73; H 1.55 2.78 2.19; H 1.46 4.40 2.47; N -0.48 9.22 1.78; H -0.56 8.50 2.51; H -0.63 10.13 2.25; N 2.45 9.10 1.71; H 2.27 8.33 2.36; H 2.51 9.95 2.28; N 4.12 3.88 1.74; H 3.95 3.07 2.34; H 4.24 4.68 2.37; N 7.64 9.05 1.71; H 7.56 8.22 2.31; H 7.86 9.83 2.33; N -0.32 1.31 1.72; H -0.54 0.52 2.33; H -0.23 2.13 2.31; N 5.93 6.67 1.73; H 5.86 5.96 2.47; H 5.77 7.58 2.19; N 4.88 1.25 1.71; H 5.05 2.02 2.36; H 4.81 0.41 2.28; N 7.81 1.13 1.78; H 7.95 0.23 2.25; H 7.88 1.85 2.51; N 6.87 3.90 1.75; H 6.83 3.09 2.37; H 6.89 4.71 2.37; N -1.38 3.86 1.72; H -1.28 4.66 2.36; H -1.48 3.05 2.33; N 0.46 6.45 1.75; H 0.43 5.64 2.37; H 0.50 7.26 2.38; N 3.21 6.47 1.74; H 3.09 5.67 2.37; H 3.37 7.28 2.35; N 8.70 6.49 1.72; H 8.80 7.30 2.34; H 8.60 5.69 2.35"}}, {"copies": 16, "per_nm²": 14.1, "each_further_copy_eV": {"rev-vdW-DF2": 0.45, "r²SCAN+rVV10": 0.37, "optB88-vdW": 0.5, "RPBE": 1.34, "range": "0.97 eV, 146% of their mean size (0.13 eV without RPBE)", "signs": "agree"}, "mean_of_all_copies_eV": {"rev-vdW-DF2": -0.66, "r²SCAN+rVV10": -0.75, "optB88-vdW": -0.66, "RPBE": 0.01}, "in_rev-vdW-DF2": {"copies_by_their_bonds": {"N to 2 W": 16}, "bonds_to_the_slab_Å": {"N–W": "2.15"}, "to_the_nearest_other_copy_Å": "2.75", "mean_bader_charge_e": -0.57, "work_function_eV": 2.11, "largest_move_of_a_slab_atom_Å": 0.05, "the_last_copy's_wavenumbers_cm-1": "334 466 507 648 852 884 1491 3302 3327", "structure_Å": "N -2.29 10.36 1.71; H -1.57 10.73 2.34; H -3.01 9.99 2.34; N 3.20 10.36 1.71; H 3.92 10.73 2.34; H 2.48 9.99 2.34; N 8.70 2.59 1.71; H 9.42 2.96 2.34; H 7.98 2.22 2.34; N 0.46 2.59 1.71; H -0.26 2.22 2.34; H 1.18 2.96 2.34; N 4.12 7.77 1.71; H 3.40 7.40 2.34; H 4.84 8.14 2.34; N -1.37 7.77 1.71; H -2.09 7.40 2.34; H -0.65 8.14 2.34; N 5.95 2.59 1.71; H 5.23 2.22 2.34; H 6.67 2.96 2.34; N 3.20 2.59 1.71; H 3.92 2.96 2.34; H 2.48 2.22 2.34; N 7.78 5.18 1.71; H 7.06 4.81 2.34; H 8.50 5.55 2.34; N 0.46 10.36 1.71; H -0.26 9.99 2.34; H 1.18 10.73 2.34; N 1.37 7.77 1.71; H 2.09 8.14 2.34; H 0.65 7.40 2.34; N 5.03 5.18 1.71; H 5.75 5.55 2.34; H 4.31 4.81 2.34; N -0.46 5.18 1.71; H 0.26 5.55 2.34; H -1.18 4.81 2.34; N 2.29 5.18 1.71; H 1.57 4.81 2.34; H 3.01 5.55 2.34; N 5.95 10.36 1.71; H 6.67 10.73 2.34; H 5.23 9.99 2.34; N 6.87 7.77 1.71; H 7.59 8.14 2.34; H 6.15 7.40 2.34"}}], "denser_layers": "With 17 copies PET-MAD's relaxations left no such layer: two copies came within bonding distance (32 starts). DFT didn't try that count. So the last row is where the search ended, and a real layer may saturate before or after it.", "whether_the_methods_agree_on_further_copies": {"margin_eV": 0.05, "on_each_member's_sign": {"agree": 6, "disagree": 3}, "on_each_pair's_order": {"agree": 30, "disagree": 1, "too_close_to_tell": 5}}, "run_times": ["a search for a fragment's layers with the learned potential PET-MAD (124 atoms): 1,651 s on 16 vCPUs (Intel Xeon).", "anneals by molecular dynamics, and relaxations with a learned potential, and not DFT, 9 runs (67 to 112 atoms): 98 to 126 s each on one shared H100.", "relaxations with a learned potential, and not DFT, 9 runs (67 to 112 atoms): 1 s each on one shared H100.", "rev-vdW-DF2 relaxation of a slab in our DFT code, 36 runs (64 to 112 atoms): 78 to 607 s each on 16 vCPUs (AMD EPYC, Intel Xeon).", "rev-vdW-DF2 single point on a slab in our DFT code, with a search for lower electronic states, 11 runs (64 to 112 atoms): 35 to 1,259 s each on 16 vCPUs (AMD EPYC, Intel Xeon).", "r²SCAN+rVV10 single point on a slab in our DFT code, with a search for lower electronic states, 10 runs (64 to 112 atoms): 131 to 381 s each on 16 vCPUs (AMD EPYC, Intel Xeon).", "optB88-vdW single point on a slab in our DFT code, with a search for lower electronic states, 10 runs (64 to 112 atoms): 49 to 183 s each on 16 vCPUs (AMD EPYC, Intel Xeon).", "RPBE single point on a slab in our DFT code, with a search for lower electronic states, 10 runs (64 to 112 atoms): 36 to 139 s each on 16 vCPUs (AMD EPYC, Intel Xeon).", "rev-vdW-DF2 force constants of an adsorbate by finite differences in our DFT code, 9 runs (67 to 112 atoms): 477 to 1,681 s each on 16 vCPUs (AMD EPYC, Intel Xeon)."]}